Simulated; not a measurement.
{"formula": "TlVO2F2", "space_group": "P2_1/m", "property": "electric field gradients and quadrupole couplings", "method": {"name": "r²SCAN", "program": "dft", "known_error": "In our tests on 74 crystals, 83 quadrupole couplings of various elements lay typically 10% from the measured ones, and within 25% four times in five, though small ones can be far off."}, "notes": ["The gradients are for atoms at rest. Vzz is the tensor's principal value of largest size. A coupling is the size of eQVzz/h, for the isotope's tabulated quadrupole moment Q (Stone, IAEA, INDC(NDS)-0833, 2021). A site's number counts its element's sites in the structure's order.", "Spin–orbit coupling is left out, which can move the gradients at and beside Tl. In our tests it moved some heavy elements' by next to nothing, and Bi's in Bi₂Se₃ by over half.", "We haven't compared a gradient at Tl with measurement, so the known error doesn't cover it.", "The remaining notes are on the crystal's structure and ground state.", "The gap in r²SCAN is typically 20 to 30% too narrow, by our tests."], "caution": "Some of these results are doubtful; see the notes after them.", "values": {"sites": {"Tl": {"Vzz_1e21_V_per_m2": -5.95, "asymmetry": 0.39}, "V": {"Vzz_1e21_V_per_m2": 4.57, "asymmetry": 0.88, "Vzz_axis": "at 83° to its shortest bond (to O)", "isotope": "51V", "quadrupole_coupling_size_MHz": 5.75, "highest_NQR_line_MHz": 1.13}, "O1": {"Vzz_1e21_V_per_m2": 1.59, "asymmetry": 0.71, "isotope": "17O", "quadrupole_coupling_size_MHz": 0.984, "highest_NQR_line_MHz": 0.273}, "O2": {"Vzz_1e21_V_per_m2": 4.48, "asymmetry": 0.74, "isotope": "17O", "quadrupole_coupling_size_MHz": 2.78, "highest_NQR_line_MHz": 0.767}, "F1": {"Vzz_1e21_V_per_m2": 8.31, "asymmetry": 0.11}, "F2": {"Vzz_1e21_V_per_m2": 8.99, "asymmetry": 0.25}}}, "structure": {"cell": {"a": 7.017, "b": 3.536, "c": 8.048, "beta": 105.28}, "sites": [["Tl", "2e", 0.1225, 0.25, 0.2631], ["V", "2e", 0.3681, 0.25, 0.8278], ["O", "2e", 0.2157, 0.25, 0.642], ["O", "2e", 0.588, 0.25, 0.1139], ["F", "2e", 0.1695, 0.25, 0.9475], ["F", "2e", 0.6006, 0.25, 0.7574]], "relaxed_in": "r²SCAN", "starting_structure": "a calculated one, made by putting other elements into a structure from the Materials Project or the Crystallography Open Database and relaxing it with the learned potential PET-OMat"}, "ground_state": {"method": "r²SCAN", "program": "dft", "energy_above_hull_meV_per_atom": 19, "magnetic_order": "none"}, "notes_on_the_results": {"notes": ["By Löwdin's projections, V's d orbitals hold 3.13 electrons, and dxy + dx²−y² − (dxz + dyz)/2 − dz² is +0.24, with z along the axis of Vzz. These counts move charge from anions to cations, so they compare only between sites with like neighbours, and to about 0.03 electron. A positive imbalance makes Vzz more positive, but uneven p orbitals, which aren't counted, often outweigh it.", "Where the asymmetry is near 1, Vzz's sign and axis say little.", "The remaining notes are on the crystal's structure and ground state.", "Another structure of this formula, one built by analogy with a form of LiVO₂F₂, in space group P2_1/c, lies 13 meV per atom below the crystal."]}, "run_times": {"this_property": ["r²SCAN single point with electric field gradients (12 atoms, 210 k-points): 13 s on 4 vCPUs (AMD EPYC).", "r²SCAN single point (12 atoms, 210 k-points): 30 s on 4 vCPUs (Intel Xeon).", "Together these used 2.9 vCPU-minutes."]}}